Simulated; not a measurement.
{"formula": "AlPSe3S", "space_group": "P1", "property": "refractive index and optical absorption", "method": {"name": "r²SCAN+rVV10 by independent particles, moved to HSE06's gap, without excitons, local fields, phonons or spin–orbit coupling", "program": "dft", "known_error": "In our tests on 54 crystals with direct gaps over 1.2 eV, it missed the refractive index measured below the gap by 3% on average, while Abbe numbers were about a quarter too high, and absorption near the edge was often only half the measured."}, "notes": ["The onsets share the error of HSE06's gap. In our tests on 150 semiconductors to which it gave 1 to 4 eV, HSE06 missed the measured gap by 0.3 eV on average, and was up to about 1 eV too narrow in ionic ones.", "Coordinates of k are in the reciprocal axes of the conventional cell.", "The remaining notes are on the crystal's structure and ground state.", "The gap in r²SCAN+rVV10 is typically 20 to 30% too narrow, by our tests."], "caution": "Some of these results are doubtful; see the notes after them.", "values": {"refractive_index_at_long_wavelengths": 2.45, "electronic_permittivity": 5.99, "refractive_index_at_589_nm": 2.59, "refractive_index_at_589_nm_by_polarisation": {"at 25° from c": 2.54, "at 37° from b": 2.6, "at 30° from a": 2.64}, "birefringence_at_long_wavelengths": 0.09, "birefringence_at_589_nm": 0.097, "abbe_number": null, "onset_of_direct_absorption_at_1_per_μm_eV": 3.05, "onset_above_band_gap_eV": 0.72, "onset_of_direct_absorption_at_10_per_μm_eV": 3.64, "direct_absorption_at_589_nm_per_μm": 0, "efficiency_of_an_ideal_solar_cell_0.5_μm_thick_by_direct_absorption_percent": 3.8}, "structure": {"cell": {"a": 5.702, "b": 5.777, "c": 6.046, "alpha": 61.62, "beta": 62.71, "gamma": 89.98}, "sites": [["Al", "1a", 0, 0, 0], ["P", "1a", 0.7586, 0.2483, 0.5092], ["Se", "1a", 0.1214, 0.15, 0.2512], ["Se", "1a", 0.4078, 0.8831, 0.7613], ["Se", "1a", 0.6384, 0.5947, 0.2528], ["S", "1a", 0.8548, 0.3444, 0.7506]], "relaxed_in": "r²SCAN+rVV10", "starting_structure": "a calculated one from the Open Quantum Materials Database"}, "ground_state": {"method": "r²SCAN+rVV10", "program": "dft", "energy_above_hull_meV_per_atom": 10, "magnetic_order": "none"}, "notes_on_the_results": {"notes": ["Every transition is moved up by 0.65 eV, which makes the least direct gap 2.67 eV, as in HSE06. The band gap in HSE06 is 2.33 eV, and without phonons nothing is absorbed between the two.", "The transition across r²SCAN+rVV10's least direct gap, at the zone-boundary point k = (0, 0, 0.5), is weak: its Kane energy 2|p|²/m is 0.03 eV, as a mean over polarisations. The first transition at that point whose mean Kane energy is 1 eV or more lies 1.57 eV higher.", "Direct absorption that is under 1 per μm, but can still matter in a thick piece, begins at the least direct gap of 2.67 eV.", "Some polarisation reaches 1 per μm at 2.96 eV, and at 3.14 eV all of them do, a spread of 0.18 eV.", "Up to 10 eV, the mean ε₂, smoothed, has peaks of 11 at 5.2 eV, 9.0 at 6.9 eV, 7.4 at 8.0 eV and 6.6 at 8.9 eV.", "The mean index rises by 0.1278 from 656 to 486 nm, for an Abbe number of 12.5, which doesn't count, since the crystal absorbs at or near those wavelengths.", "Sunlight (AM1.5G) offers 8.5 mA/cm² above the band gap of 2.33 eV, of which a film 500 nm thick on a mirror, with no reflection at its front, absorbs 2.1. With only the radiative loss of a perfect absorber with that gap, a film's efficiency would be 3.8%. That counts only direct absorption. With so indirect a gap a real film also absorbs with a phonon's help, as silicon does, and could be far more efficient."]}, "run_times": {"this_property": ["HSE06 single point with band energies (6 atoms, 4×4×4 k-mesh, bands at 2 k-points): 44 s on 16 vCPUs (Intel Xeon).", "r²SCAN+rVV10 single point with independent-particle optics, 2 runs (6 atoms, 120 k-points): 34 s (1 k-point for the optics, 12 empty bands) and 10 min (28 empty bands) on 4 vCPUs (Intel Xeon).", "Together these used 55 vCPU-minutes."]}}